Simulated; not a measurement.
{"formula": "Rb2KAlH6", "space_group": "Fm-3m", "property": "relaxed structure and formation energy", "method": {"name": "r²SCAN", "program": "dft", "known_error": "On compounds other than oxides and halides in our tests, it missed measured formation enthalpies by 0.06 eV per atom and volumes by 1.6% on average. Its competing phases and elements may have used any of our builds. Put on one zero, their energies agreed within 0.13 meV per atom in nine of ten, but about one magnetic run in fifty ended in another state."}, "notes": ["A learned potential took the relaxation's first steps, and DFT finished it. No distortion of lower symmetry was looked for, except any that an order of spins or orbitals brings, so the crystal may be unstable against one.", "The hull is built from a list of measured and predicted phases of these elements, in the same method. Most of those were relaxed by a learned potential and then loosely by DFT, which in a few left the potential's cell as it was.", "The formation energy leaves out zero-point energy, which matters with so much hydrogen.", "The formation energy is relative to bcc Rb, bcc K, fcc Al and H₂ molecules.", "Our list of phases has no other structure of this formula, so none was compared.", "The gap in r²SCAN is typically 20 to 30% too narrow, by our tests."], "structure": {"cell": {"a": 8.617}, "sites": [["Rb", "8c", 0.25, 0.25, 0.25], ["K", "4a", 0, 0, 0], ["Al", "4b", 0.5, 0.5, 0.5], ["H", "24e", 0.2949, 0, 0]], "relaxed_in": "r²SCAN", "before_relaxation": {"source": "a calculated one from the Alexandria database", "space_group": "Fm-3m", "cell": {"a": 8.61}, "sites": [["Rb", "8c", 0.25, 0.25, 0.25], ["K", "4a", 0, 0, 0], ["Al", "4b", 0.5, 0.5, 0.5], ["H", "24e", 0.2937, 0, 0]]}}, "values": {"formation_energy_eV_per_atom": -0.32, "energy_above_hull_meV_per_atom": 0, "cohesive_energy_eV_per_atom": 2.32, "band_gap_eV": 3.5, "gap_is_direct": false, "least_direct_gap_eV": 3.84, "density_g_per_cm3": 2.52, "volume_Å3_per_atom": 16.0, "magnetic_order": "none", "dimensions_of_bonding": 3, "is_polar": false, "nearest_neighbours_Å": {"Al–H": 1.77, "K–H": 2.54, "Rb–H": 3.07}, "neighbours": {"Rb": "12 H at 3.07 Å [distorted RbH₁₂ cuboctahedron]", "K": "6 H at 2.54 Å [KH₆ octahedron]", "Al": "6 H at 1.77 Å [AlH₆ octahedron]", "H": "1 Al at 1.77 Å, 1 K at 2.54 Å and 4 Rb at 3.07 Å"}, "shortest_distances_of_other_pairs_Å": {"Rb–K": 3.73, "Rb–Al": 3.73}, "lowest_mixture_of_other_formulas": [{"formula": "Rb2AlH5", "space_group": "P4/mmm", "share_of_atoms": 0.8, "formation_energy_eV_per_atom": -0.31, "structure_is_by_analogy": true}, {"formula": "KH", "space_group": "Fm-3m", "share_of_atoms": 0.2, "formation_energy_eV_per_atom": -0.292, "structure_is_from": "the Materials Project"}], "energy_above_that_mixture_meV_per_atom": -13}, "notes_on_the_results": {"notes": ["The relaxed crystal is itself among the listed phases, one from Alexandria.", "No moments survive from a start with parallel spins.", "The band gap is indirect, from W to Γ. The least direct gap lies at X."]}, "run_times": {"relaxation_and_ground_state": ["The learned potential PET-MAD, first guess at the structure, which DFT may not use (10 atoms): 8 s on 4 vCPUs (AMD EPYC).", "r²SCAN single point, 2 runs (10 atoms): 7 s (4×4×4 k-mesh, spin-polarised) and 7 s (6×6×6 k-mesh) on 4 vCPUs (AMD EPYC).", "r²SCAN relaxation (10 atoms, 4×4×4 k-mesh, 5 steps): 7 s on 4 vCPUs (AMD EPYC).", "r²SCAN single point with band energies, 3 runs (10 atoms, 4×4×4 k-mesh): from 5 s (bands at 6 k-points) to 8 s (bands at 33 k-points) on 4 vCPUs (AMD EPYC), summing to 19 s.", "Together these used 3.2 vCPU-minutes."]}}